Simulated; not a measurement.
{"formula": "CeCoIn5", "space_group": "P4/mmm", "property": "the elastic constants, and the bulk, shear and Young's moduli", "method": {"name": "small strains, starting from the crystal as relaxed in revPBE+D3", "program": "our DFT code", "run_in": "revPBE+D3", "as_run": ["Our DFT code strained the relaxed crystal, in revPBE+D3."], "in_general": "The cell is strained slightly along each independent direction, its atoms are relaxed, and the elastic constants are read from the stresses, in the ground state's own method and magnetic order. The moduli are Hill's means for a dense polycrystal at 0 K. They say how a perfect crystal gives at first, and nothing of when it yields or breaks. Our DFT code, VASP or ABINIT gives the forces and stresses, and our own scripts fit the constants to them. Outside our DFT code they also relax the atoms, and they correct VASP's stress for its cutoff."}, "notes": ["Our DFT code strained the relaxed crystal, in revPBE+D3."], "structure": {"cell": {"a": 4.563, "c": 7.44}, "sites": [["Ce", "1a", 0, 0, 0], ["Co", "1b", 0, 0, 0.5], ["In", "1c", 0.5, 0.5, 0], ["In", "4i", 0, 0.5, 0.3073]], "relaxed_in": "revPBE+D3", "starting_structure": "a measured one from the Crystallography Open Database"}, "values": {"bulk_modulus_in_GPa": 76, "shear_modulus_in_GPa": 47, "Young's_modulus_in_GPa": 118}, "notes_on_the_results": {"notes": ["Elastic constants in GPa (atoms relaxed under strains of about 2%, x along a and y in the plane of a and b): C₁₁ = 140, C₁₂ = 39.3, C₁₃ = 45.8, C₃₃ = 141, C₄₄ = 44.3, C₆₆ = 52.3.", "A polycrystal, by Hill's mean: bulk modulus 75.8 GPa, shear modulus 47.4 GPa, Young's modulus 118 GPa, Poisson's ratio 0.24."]}, "run_times": {"this_calculation": ["Our DFT code, revPBE+D3 relaxation in a fixed cell for the elastic constants, 6 runs (7 atoms, 2,025 k-points, spin-polarised): from 73 s (3 steps) to 4.9 min (4 steps) on 16 vCPUs, summing to 16 min."]}}